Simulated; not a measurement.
{"formula": "CsIn3", "space_group": "I-4m2", "property": "band gap", "method": {"name": "HSE06, without phonons or spin–orbit coupling, but for the values that name the coupling", "program": "dft"}, "notes": ["HSE06's band edges were sought on its k-mesh, at points where the ground state's bands lie at or near their edges, and where its own levels pointed to a narrower gap. So a place that symmetry doesn't fix is usually taken from those bands, and is only rough.", "The change that spin–orbit coupling makes to the gap is from HSE06 made self-consistent with it.", "Coordinates of k are in the reciprocal axes of the conventional cell."], "structure": {"cell": {"a": 7.128, "c": 16.921}, "sites": [["Cs", "2a", 0, 0, 0], ["Cs", "4f", 0, 0.5, 0.1271], ["In", "2b", 0, 0, 0.5], ["In", "8i", 0.2068, 0, 0.221], ["In", "8i", 0.3035, 0, 0.3911]], "relaxed_in": "r²SCAN", "starting_structure": "a measured one from the Crystallography Open Database"}, "values": {"band_gap_eV": 0.24, "gap_type": "indirect", "valence_top_at": "near k = (0.38, 0.38, 0)", "conduction_bottom_at": "near k = (0.39, 0.39, 1)", "least_direct_gap_eV": 0.41, "least_direct_gap_at": "near k = (0.38, 0.38, 1)", "band_gap_with_spin_orbit_eV": 0.22, "valence_top_with_spin_orbit_at": "near k = (0.39, 0.01, 1)", "least_direct_gap_with_spin_orbit_eV": 0.37}, "ground_state": {"method": "r²SCAN", "program": "dft", "energy_above_hull_meV_per_atom": 0, "band_gap_eV": 0.15, "magnetic_order": "none"}, "notes_on_the_results": {"notes": ["At their nearest, the two edges' k-points lie 0.21 Å⁻¹ apart."], "on_the_method": {"known_error": "In our tests on 27 semiconductors to which it gave under 1 eV, HSE06 missed the measured gap by 0.2 eV on average."}}, "run_times": {"this_property": ["HSE06 single point with band energies, 7 runs (12 atoms): from 47 s (9 k-points, bands at 10 k-points) to 79 s (32 k-points, bands at 8 k-points) on 16 vCPUs (AMD EPYC), summing to 7.3 min.", "r²SCAN+SOC single point with band energies (12 atoms, 32 k-points, with a search for the band edges over many further k-points): 31 s on 16 vCPUs (AMD EPYC).", "HSE06+SOC single point with band energies, 4 runs (12 atoms, 9 k-points): from 2.3 min (bands at 4 k-points) to 4.6 min (bands at 10 k-points) on 32 vCPUs (AMD EPYC), summing to 16 min.", "Together these used 11 vCPU-hours."]}}